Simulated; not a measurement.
{"formula": "MgCoGa5", "space_group": "P4/mmm", "property": "plasma frequency and Fermi velocity", "method": {"name": "r²SCAN", "program": "The DFT code and BoltzTraP2 26.3.1", "known_error": "In our tests on 28 metals, its plasma frequencies missed the measured ones by 13% in the median and were mostly too high, most of all in the magnets Fe and FeSn, at 1.7 and 2.6 times the measured."}, "notes": ["BoltzTraP2 interpolated the bands from 1086 irreducible k-points. The sums over the Fermi surface are at 300 K, without spin–orbit coupling. The plasma frequency is Drude's, unscreened. All electrons are taken to have one mean free path λ, which isn't calculated. Correlations that make electrons heavier are left out.", "The remaining notes are on the crystal's structure and ground state.", "r²SCAN puts the magnetic metals Cr, Fe and Co too low in energy beside many of their compounds, so one that has been made can seem unstable, most of all where that element is among its competing phases."], "structure": {"cell": {"a": 4.125, "c": 6.572}, "sites": [["Mg", "1a", 0, 0, 0], ["Co", "1b", 0, 0, 0.5], ["Ga", "1c", 0.5, 0.5, 0], ["Ga", "4i", 0, 0.5, 0.3027]], "relaxed_in": "r²SCAN", "starting_structure": "a calculated one from the Alexandria database"}, "values": {"plasma_frequency_eV": 5.59, "rms_fermi_velocity_1e5_m_per_s": 6.86, "resistivity_times_mean_free_path_1e-16_ohm_m2": 12.1, "lowest_plasma_frequency_eV": 5.5, "highest_plasma_frequency_eV": 5.76, "resistivity_times_mean_free_path_along_best_axis_1e-16_ohm_m2": 10.5, "resistivity_times_mean_free_path_along_worst_axis_1e-16_ohm_m2": 13.0}, "ground_state": {"method": "r²SCAN", "program": "dft", "energy_above_hull_meV_per_atom": 68, "magnetic_order": "none"}, "notes_on_the_results": {"notes": ["The plasma frequency is 5.50 eV in the ab plane and 5.76 along c, with a root mean square of 5.59. On their own k-mesh, these sums have 0.41 states per eV and atom at the Fermi level.", "The resistivity times λ is 13.0 × 10⁻¹⁶ Ω m² in the ab plane and 10.5 along c, with a harmonic mean of 12.1."]}, "run_times": {"this_property": ["r²SCAN single point with band energies, 2 runs (7 atoms, 384 k-points): 14 s (bands at 75 k-points) and 16 s (bands at 168 k-points) on 4 vCPUs (AMD EPYC).", "r²SCAN single point with band energies, 5 runs (7 atoms, 384 k-points): from 6 s (bands at 432 k-points) to 13 s (bands at 1,086 k-points) on 16 vCPUs (AMD EPYC), summing to 41 s.", "BoltzTraP2, band interpolation and Boltzmann transport, 4 runs (7 atoms, 5 bands): from 10 s (75 irreducible k-points) to 22 s (1,086 irreducible k-points) on 4 vCPUs (AMD EPYC), summing to 57 s.", "Together these used 17 vCPU-minutes."]}}